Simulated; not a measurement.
{"formula": "CaIrCu", "space_group": "Imma", "property": "magnetic moments under pressure", "method": {"name": "r²SCAN, from cells of slightly less and more volume with the shape and atoms relaxed, at 0 K", "program": "dft", "known_error": "In our tests of r²SCAN on three strongly magnetic metals, the net moment's fall with pressure was within 12% of the measured one in two of them, but three times too small in YFe₂, and in 29 crystals whose d ln m/d ln V was 1 or more, another meta-GGA found no magnetic order in half, and typically differed by a factor of two in the rest."}, "notes": ["The values leave out spin–orbit coupling.", "The remaining notes are on the crystal's structure and ground state.", "The magnetic orders were compared without spin–orbit coupling, which is strong on Ir, and can change which is lowest."], "caution": "The crystal's structure or ground state is in some doubt; see the notes after the results.", "values": {"log_moment_slope_with_log_volume": 3.42, "hydrostatic_bulk_modulus_GPa": 119}, "structure": {"cell": {"a": 5.209, "b": 5.264, "c": 7.473}, "sites": [["Ca", "4e", 0, 0.25, 0.6301], ["Ir", "4a", 0, 0, 0], ["Cu", "4c", 0.25, 0.25, 0.25]], "relaxed_in": "r²SCAN", "starting_structure": "a calculated one from the Alexandria database"}, "ground_state": {"method": "r²SCAN", "program": "dft", "energy_above_hull_meV_per_atom": 0, "magnetic_order": "ferromagnetic"}, "notes_on_the_results": {"notes": ["With 2% less and more volume (steps of 0.02 in ln V), and the shape and atoms relaxed, in the same magnetic order, the pressure changes by +2.50 and −2.28 GPa, which is a bulk modulus of 119 GPa. Each 1% of volume changes a by 0.48%, b by 0.18% and c by 0.34%.", "The integral of the spin density's size, which is 0.14 μB per atom, changes by −7.02% when squeezed and by +6.67% when stretched, so d ln m/d ln V is 3.42. The net moment changes by −0.018 and +0.017 μB per formula unit.", "The remaining notes are on the crystal's structure and ground state.", "DFT often gives a metal weak moments that the real one lacks, so this one's may not be real.", "Spin–orbit coupling takes the ground state's largest spin moment from 0.34 to 0.22 μB."]}, "run_times": {"this_property": ["r²SCAN relaxation in a fixed cell, 6 runs (6 atoms, 10×10×10 k-mesh, spin-polarised): from 14 s (1 step) to 24 s (2 steps) on 16 vCPUs (AMD EPYC), summing to 2.0 min."]}}